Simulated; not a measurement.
{"formula": "Cd3(BO3)2", "space_group": "Pnnm", "property": "spin–orbit splittings at the band edges", "method": {"name": "r²SCAN with spin–orbit coupling", "program": "dft", "known_error": "In our tests on 11 semiconductors with no atom heavier than tellurium, r²SCAN's split-off energies were typically 5% under the measured ones (in Carrier and Wei, arXiv:cond-mat/0403409), while its gaps are usually too narrow, and its spin splittings have had only one test against measurement (Sakano et al., arXiv:1205.3005)."}, "notes": ["The bands, and so the gap, were made self-consistent with spin–orbit coupling, with no atom moved.", "The crystal has an inversion, which with time reversal keeps every level twofold, so no band's spins are split.", "The remaining notes are on the crystal's structure and ground state.", "The gap of an oxide of Zn, Cd, In or tetravalent Sn in r²SCAN is often half the real one."], "structure": {"cell": {"a": 4.789, "b": 5.994, "c": 9.033}, "sites": [["Cd", "2a", 0, 0, 0], ["Cd", "4f", 0, 0.5, 0.1886], ["B", "4g", 0.4655, 0.2594, 0], ["O", "4g", 0.2576, 0.6803, 0], ["O", "8h", 0.1793, 0.7179, 0.3692]], "relaxed_in": "r²SCAN", "starting_structure": "a measured one from the Crystallography Open Database"}, "values": {"r²SCAN_gap_without_the_coupling_eV": 2.11, "r²SCAN_gap_with_the_coupling_eV": 2.11, "valence_top_at": "Γ", "conduction_bottom_at": "Γ", "valence_spin_splitting_meV": 0, "valence_spin_splitting_coefficient_α_eV_Å": 0, "conduction_spin_splitting_meV": 0, "conduction_spin_splitting_coefficient_α_eV_Å": 0}, "ground_state": {"method": "r²SCAN", "program": "dft", "energy_above_hull_meV_per_atom": 0, "magnetic_order": "none"}, "notes_on_the_results": {"notes": ["Without the coupling, neither edge is a threefold level that lies clear of the other bands, so no split-off energy is given."]}, "run_times": {"this_property": ["r²SCAN+SOC single point with band energies (22 atoms, 36 k-points, with a search for the band edges over many further k-points): 13 s on 16 vCPUs (AMD EPYC)."]}}